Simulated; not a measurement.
{"formula": "AsP5", "space_group": "Cm", "property": "point defect", "of": {"defect": "P vacancy", "site": ["P", "2a", 0.0369, 0, 0.4886]}, "method": {"name": "HSE06 supercell at one k-point, with the atoms held where r²SCAN+rVV10 left them after a search in PBEsol, and corrected for its size", "program": "VASP 6.6.1, with our DFT code for the band gap and the permittivities, and pydefect 0.10.1 for the correction"}, "notes": ["Only the nearest neighbours are listed, so longer bonds may be left out.", "A shallow level's depth isn't the hybrid's own, since the model takes its mass and permittivity from the study in r²SCAN."], "caution": "The crystal's structure or ground state is in some doubt; see the notes after the results.", "values": {"host_band_gap_eV": 0.77, "stable_charges": [0, -1], "transition_levels": [{"charges": "0/-1", "above_valence_band_eV": 0.05, "below_conduction_band_eV": 0.72, "kind": "shallow acceptor"}]}, "structure": {"cell": {"a": 10.765, "b": 3.351, "c": 8.118, "beta": 121.87}, "sites": [["As", "2a", 0, 0, 0], ["P", "2a", 0.0369, 0, 0.4886], ["P", "2a", 0.2589, 0, 0.1387], ["P", "2a", 0.4263, 0, 0.7675], ["P", "2a", 0.6025, 0, 0.701], ["P", "2a", 0.7919, 0, 0.3449]], "relaxed_in": "r²SCAN+rVV10", "starting_structure": "a calculated one from the Alexandria database"}, "ground_state": {"method": "r²SCAN+rVV10", "program": "our DFT code", "energy_above_hull_meV_per_atom": 30, "magnetic_order": "none"}, "notes_on_the_results": {"notes": ["Charges from +3 to −1 were calculated, in a supercell of 48 atoms whose images lie 10.5 Å apart. There, at one mean-value k-point, away from Γ, VASP relaxed 13 defect structures with PBEsol, and then, with r²SCAN+rVV10, the best at each charge that the defect held. A relaxation stops, often at its first step in the second functional, once it is predicted to gain under 4 meV more in the first or 8 meV in the second, and that gain is counted. One that runs out of steps may have up to 50 meV left. The size correction (after Kumagai and Oba) uses a static permittivity of 8.3 to 12.9 by axis, from our DFT code's perturbation theory with r²SCAN. That functional gives this crystal a direct gap of only 0.41 eV, so the permittivity is a rough one, from a coarse k-mesh that avoids the points of high symmetry. Of three sites it is on the one that is lowest at a charge of +1, by 0.03 and 0.08 eV in PBEsol. Its other charges were started only there, and on another site its levels may differ. Of the five sites that P has, only three were calculated.", "VASP then ran HSE06 on two of the defect's structures and on the perfect cell, with the atoms held. Those are the states that were stable in r²SCAN or might become so, and the hybrid hasn't tested any other charge. The valence-band top is the perfect cell's highest level, moved by r²SCAN's step from its k-point to the true top, and the gap of 0.8 eV is HSE06's by our DFT code.", "As the Fermi level rises through the gap, the defect's charge goes from 0 to −1. (0/−1) is shallow: no deeper state of its hole was found, and a hydrogen-like model with a calculated band mass of 0.46 free-electron masses binds it by roughly 0.053 eV. No positive state was found to be stable in the gap.", "Counting from the valence-band top, the study from r²SCAN+rVV10's energies, in the same gap, has (0/−1) shallow, about 0.053 eV from the valence-band top by a hydrogen-like model.", "At a charge of −1, one P atom nearby moves 1.0 Å, to lie between two empty sites, and then has 3 P at 2.28 to 2.45 Å.", "The remaining notes are on the crystal's structure and ground state.", "In r²SCAN+rVV10, a gap as narrow as this crystal's is often half the real one, or less."], "on_the_method": {"known_error": "This sort of defect wasn't checked systematically, but donors' levels deeper than 0.1 eV were 0.3 eV from measured ones on average, and anion vacancies' 0.5 eV."}}, "run_times": {"this_property": ["Our DFT code, r²SCAN single point, 2 runs (6 atoms): 6 s (81 k-points) and 12 s (300 k-points) on 4 vCPUs (AMD EPYC).", "Our DFT code, r²SCAN single point with band energies (6 atoms, 200 k-points, bands at 285 k-points): 12 s on 16 vCPUs (AMD EPYC).", "Our DFT code, r²SCAN single point with band energies (6 atoms, 200 k-points, bands at 16 k-points): 11 s on 4 vCPUs (AMD EPYC).", "Our DFT code, HSE06 single point with band energies (6 atoms, 135 k-points, bands at 5 k-points): 1.9 min on 16 vCPUs (Intel Xeon).", "Our DFT code, r²SCAN single point with band energies (6 atoms, 144 k-points, bands at 4 k-points): 5 s on 4 vCPUs (AMD EPYC).", "Our DFT code, r²SCAN DFPT permittivity and Born charges with their ground state (6 atoms, 81 k-points): 38 s on 16 vCPUs (AMD EPYC).", "Our DFT code, r²SCAN DFPT Γ-point phonons with their ground state (6 atoms, 81 k-points): 2.4 min on 16 vCPUs (AMD EPYC).", "pydefect, finite-size charge corrections, 13 runs: 2 s each on 4 vCPUs (AMD EPYC), summing to 26 s.", "Its runs, timed or not, include those on the perfect crystal, and the semilocal search for the defect's structures."]}}